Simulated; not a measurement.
{"formula": "Cr3(PO4)2", "space_group": "P2_1/c", "property": "pair of antisites", "of": {"defect": "O and P on each other's sites", "ends_as": "another defect, in which an exchanged atom lies far from the site that it was given", "charge": 0}, "method": {"name": "r²SCAN+U (U = 1 eV on Cr) supercell, relaxed in a fixed cell", "program": "dft", "known_error": "It wasn't checked against measurement; in our tests larger cells changed it by up to 0.52 eV, and may change it by more where the two atoms aren't neighbours or leave their sites."}, "notes": ["Two nearby atoms of unlike elements, from among O and P, were exchanged in an antiferromagnetic supercell of 104 atoms that repeats every 11.5 Å, and all atoms were relaxed in the fixed cell.", "Only the neutral defect was calculated, though in a crystal with a gap a charged one may cost less.", "An element's sites are numbered in the order in which the structure lists them.", "The remaining notes are on the crystal's structure and ground state.", "In our tests on oxides, the gap in r²SCAN with a U missed measured ones by 0.5 eV on average, and was about as often too wide as too narrow.", "r²SCAN+U can choose the wrong magnetic order, or give one to a crystal that really has none."], "caution": "Some of these results are doubtful; see the notes after them.", "structure": {"cell": {"a": 4.97, "b": 9.514, "c": 8.099, "beta": 126.84}, "sites": [["Cr", "2a", 0, 0, 0], ["Cr", "4e", 0.2042, 0.1217, 0.6505], ["P", "4e", 0.3421, 0.6814, 0.3496], ["O", "4e", 0.0971, 0.5842, 0.1629], ["O", "4e", 0.2171, 0.6696, 0.817], ["O", "4e", 0.3124, 0.1768, 0.1141], ["O", "4e", 0.3835, 0.6154, 0.5397]], "relaxed_in": "r²SCAN+U (U = 1 eV on Cr)", "starting_structure": "a calculated one from the Materials Project"}, "values": {"energy_to_exchange_two_nearby_atoms_eV": 9.73}, "ground_state": {"method": "r²SCAN+U", "program": "dft", "energy_above_hull_meV_per_atom": 41, "magnetic_order": "antiferromagnetic"}, "notes_on_the_results": {"notes": ["The cheapest pair that stays exchanged is O1–P (3.75 Å), whose exchange takes 9.73 eV.", "The exchanged P ends 0.8 Å and the exchanged O ends 2.0 Å from the site that it was given, so the energy is that of what the swap turns into, and not of a plain pair of antisites. The distances that shorten by 0.4 Å or more, to under 3.6 Å, are 2 Cr–O from 4.03 to 1.89 Å, 1 Cr–O from 2.65 to 1.88 Å, 1 Cr–O from 3.30 to 1.90 Å, 1 Cr–O from 2.93 to 1.99 Å, 1 Cr–O from 2.65 to 2.12 Å, 2 Cr–O from 2.76 to 2.14 Å and 36 more, which may include new bonds. In all, 1 Cr, 2 O and 1 P move by 0.8 to 2.5 Å.", "The crystal's gap in r²SCAN+U is 2.10 eV, and the swap leaves 2.0 empty states in it, about 0.8 eV above the valence band, and 6.0 empty states in it, about 1.5 eV above the valence band (from 1.3 to 1.7 eV in this cell). Further empty levels lie down to about 0.3 eV under the conduction band, and its filled levels lie up to about 0.2 eV above the valence band.", "With a U, electrons can settle in several states. Those beside the swap weren't fully searched, and no start moved an electron between atoms, so a lower state may have been missed.", "A learned potential (PET-OMat) gave DFT its first guesses, and found no other low minimum by pushing the atoms around this pair, leaving aside any in which it goes back. Also relaxed: O3–P (3.83 Å), 0.03 eV higher; another O1–P (3.75 Å), 0.22 eV higher; O2–P (4.03 Å) from a pushed guess, 0.49 eV higher; another O2–P (4.03 Å) from a pushed guess, 0.52 eV higher; O4–P (3.03 Å) from a pushed guess, 0.72 eV higher; O1–P (1.56 Å), 0.72 eV higher; another O4–P (3.03 Å), 0.73 eV higher; O2–P (3.68 Å), 0.77 eV higher; O2–P (4.03 Å) from its first guess, 0.77 eV higher; another O2–P (3.68 Å), 0.78 eV higher; another O2–P (4.03 Å) from its first guess, 0.83 eV higher; another O1–P (1.56 Å), 0.84 eV higher; and 4 more. O4–P (1.56 Å), another O4–P (1.56 Å), another O3–P (1.56 Å), O2–P (1.51 Å) and another O2–P (1.51 Å) don't count, since on relaxing one of the two atoms goes back to its own site. But the exchange of O4–P (1.56 Å) then leaves another defect, with an atom of O 1.6 Å from the nearest O site. That takes only about 4.2 eV, on the relaxation's k-points and with no further check, so the crystal may disorder more easily than its swap suggests. Further pairs were relaxed only with that potential, which puts O2–P (3.97 Å), another O2–P (3.97 Å), another O3–P (3.83 Å) and 22 more higher, though it can misrank them. The relaxation kept any symmetry that the pair has, which may be all that stops its atoms from going back.", "The remaining notes are on the crystal's structure and ground state.", "The crystal's relaxation moved far from the starting structure."]}, "run_times": {"this_property": ["The learned potential PET-OMat, relaxations of a supercell with an antisite pair, 2 runs (104 atoms): 3.8 min (16 defect positions) and 7.6 min (28 defect positions) on 16 vCPUs.", "r²SCAN+U relaxation in a fixed cell, 25 runs (104 atoms, 4 k-points, spin-polarised): from 73 s (6 steps) to 7.5 min (43 steps) on 16 vCPUs, summing to 95 min.", "r²SCAN+U single point, 11 runs (spin-polarised): from 15 s (52 atoms, 8 k-points) to 2.6 min (104 atoms, 16 k-points) on 16 vCPUs (AMD EPYC), summing to 15 min.", "Together these used 33 vCPU-hours.", "Its runs, timed or not, include those on the perfect crystal."]}}